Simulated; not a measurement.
{"formula": "ScCo6Ge6", "space_group": "Imm2", "property": "orbital make-up of the electronic states", "method": {"name": "r²SCAN, with Löwdin's projections of the states", "program": "our DFT code", "known_error": "In our tests on 61 crystals, our DFT code and VASP agreed within 0.05 eV on a centre and 1 point on a share nine times in ten, but another choice of orbitals often changes a share by 10 to 60% of itself, and typically moves a centre by 0.1 eV, or by 0.3 for an early metal's d and 0.7 for a metal's p."}, "notes": ["Our DFT code projects the states on free atoms' orbitals, made orthogonal by Löwdin's method, and our own script averages over energy, so counts and shares are approximate.", "A shell's centre is the mean energy of the middle 80% of its filled states, over all its element's atoms, and its marks are the means around their 10% and 90% points. Its count includes its share of the bonds, so a formally empty shell has one too.", "Energies are from the Fermi level, and states are counted down to −12 eV, or −17 for Sc 3d, Ge 4s and Ge 4p. A shell may have gaps between its marks, so its centre is a mean and needn't be a level. Weight in a distant band can pull a mark far out, and the centre too.", "Densities of states are of both spins, and are converged to about 5%, except beside narrow peaks and in dips. Those at the Fermi level are averaged over about 0.1 eV, so beside a steep edge they take in its tail.", "The rest of the states lies in shells that aren't named, such as most elements' outer s, or in no orbital, as between the atoms. Most metals' empty p shells aren't projected on, so their neighbours' counts and shares take in part of that weight.", "The d shell of Sc is wide enough to take in part of the neighbours' states, so its weight in the filled states and at the Fermi level can be too high.", "The remaining notes are on the crystal's structure and ground state.", "r²SCAN puts the magnetic metals Cr, Fe and Co too low in energy beside many of their compounds, so one that has been made can seem unstable, most of all where that element is among its competing phases."], "caution": "The crystal's structure or ground state is in some doubt; see the notes after the results.", "values": {"filled_shells": {"Sc 3d": {"electrons_per_atom": 2.0, "centre_eV": -3.01, "lower_mark_eV": -8.0, "upper_mark_eV": -0.7}, "Co 3d": {"electrons_per_atom": 8.0, "centre_eV": -1.95, "lower_mark_eV": -4.1, "upper_mark_eV": -0.7}, "Ge 4s": {"electrons_per_atom": 1.4, "centre_eV": -9.4, "lower_mark_eV": -12.2, "upper_mark_eV": -4.6}, "Ge 4p": {"electrons_per_atom": 2.9, "centre_eV": -4.3, "lower_mark_eV": -8.6, "upper_mark_eV": -1.6}}, "states_at_the_fermi_level_per_eV_per_atom": 0.31, "mean_states_per_eV_per_atom_in_ranges_from_the_fermi_level": {"−1.5 to 0 eV": 1.16, "−0.3 to 0 eV": 0.34, "0 to 0.3 eV": 0.37, "0 to 1.5 eV": 0.54}, "shares_at_the_fermi_level_percent": {"Co 3d": 67, "Ge 4p": 19, "Sc 3d": 8, "Ge 4s": 2, "the rest": 3}, "states_at_the_fermi_level_per_eV_per_atom_of_its_element": {"Sc 3d": 0.33, "Co 3d": 0.45, "Ge 4s": 0.012, "Ge 4p": 0.13}}, "structure": {"cell": {"a": 7.695, "b": 8.665, "c": 5.016}, "sites": [["Sc", "2a", 0, 0, 0], ["Co", "4c", 0.253, 0, 0.4742], ["Co", "8e", 0.2493, 0.2626, 0.2621], ["Ge", "4c", 0.3413, 0, 0.9993], ["Ge", "4d", 0, 0.1652, 0.4993], ["Ge", "4d", 0, 0.3334, 0]], "relaxed_in": "r²SCAN", "starting_structure": "a calculated one from the Alexandria database"}, "ground_state": {"method": "r²SCAN", "program": "our DFT code", "energy_above_hull_meV_per_atom": 33, "magnetic_order": "antiferromagnetic"}, "notes_on_the_results": {"notes": ["Within 1.5 eV of the Fermi level the density of states, per eV and atom and averaged over about 0.1 eV, is highest (2.47) at −0.85 eV. It stays above half of that from −1.23 to −0.68 eV. Within 1.5 eV of the Fermi level it is lowest (0.27) at the upper end of that range.", "The remaining notes are on the crystal's structure and ground state.", "The crystal's relaxation began in space group Immm with 13 atoms in the primitive cell, and didn't keep that symmetry.", "DFT often gives a metal weak moments that the real one lacks, so this one's may not be real."]}, "run_times": {"this_property": ["Our DFT code, r²SCAN single point with density of states (26 atoms, 6×6×6 k-mesh, 12×12×12 k-mesh for the density of states, spin-polarised): 29 min on 16 vCPUs (Intel Xeon)."]}}